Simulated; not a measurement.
{"formula": "Al2O3", "crystal": "Al2O3", "space_group": "R-3c", "property": "how much a point defect lowers the lattice thermal conductivity", "of": {"defect": "P on Al's site", "site": "12c (0, 0, 0.1482)", "charge": 2, "unpaired_electrons": 0, "guest's_distance_from_that_site_in_r²SCAN_Å": 0.09, "masses_amu": {"P": 31.0, "Al": 27.0}, "1e20_per_cm3_as_percent_of_the_atoms": 0.085}, "series": ["Defects on Al's site in Al2O3, at a charge of +2, as scatterers of heat", "P on Al's site in Al2O3, at each charge, as a scatterer of heat", "P on Al's site in different crystals, at a charge of +2, as a scatterer of heat"], "method": {"programs": "VASP 6.6.1 for the forces, phono3py 4.13 for three-phonon scattering and the Boltzmann equation, FourPhonon 1.3 for four-phonon scattering, and our own scripts for the sum over the three lowest branches, isotope scattering (by Tamura's formula), relaxations, force constants and T-matrix", "steps": ["The defect's spin and starting structure were taken from a separate search of ours in VASP, among several structures. By that search's energies in r²SCAN, set against HSE06's band edges, this is its stable charge for Fermi levels from 0 to 4.74 eV above the valence-band top, in a gap of 8.11 eV.", "It was relaxed in r²SCAN in supercells of 80 and 160 sites, and from r²SCAN's structure in HSE06 and in PBEsol in 80, each at that method's own lattice constants, in a uniform background charge. Its distances and stretching constants are given for the large supercell in r²SCAN, and for the small one in the other two.", "In each of those, force constants were calculated for the guest and its first neighbours, and for any far-moved or spin-bearing atoms and their neighbours, by moves of ±0.02 Å, with symmetry used for equivalent atoms. In r²SCAN's small supercell that was done for the nearest 11 atoms, out to about the second neighbours, and every method takes the outer ones' part from there. HSE06 and PBEsol take the change from the small supercell to the large one from r²SCAN. Further out, to about 8 Å, the change in the force constants comes from the defect's strain and the pure crystal's third-order constants.", "Each phonon's rate of scattering is the T-matrix's, which holds to all orders for one defect in an endless crystal (after Mingo and others, 2010). It's averaged over the defect's orientations, multiplied by the concentration, and added to the phonon's other rates. A rate that is given for a frequency is a weighted mean over the phonons within about 12% of it, each scaled to it as the fourth power (or within about 20% and as the square, for the pure crystal's). So near a sharp resonance it can be far from the rate at that very frequency. Mass and bonds interfere, so their separate parts don't add up to the whole. A resonance here is a frequency at which one scattering channel's phase shift rises through an odd multiple of π/2, where that channel scatters as strongly as it can. It may be sharp or very broad, and is counted only if the shift goes on by at least 0.1π before it falls back. The shifts are found with the crystal's spectrum smoothed over about 0.2% of its highest frequency, so a resonance that needs a sharper feature of that spectrum, such as a flat band's edge, isn't counted. In 200 tests on coarser grids of frequencies and wavevectors, 96% gave the same result within 3%. In the others the lowest resonance moved by up to 60%, or was found on only one grid.", "The pure crystal was relaxed in each method, at 0 K and with no thermal expansion. HSE06's was relaxed in r²SCAN with the hybrid's change in the forces and stress added, as found in a supercell of 80 atoms.", "Its harmonic force constants come from moving each atom by ±0.02 Å, in r²SCAN in a supercell of 160 atoms. HSE06's and PBEsol's are those, plus the method's own difference from r²SCAN in 80 atoms. Each supercell has one k-point, away from Γ, and a cutoff of 420 eV. The dipoles' long-range part has VASP's Born charges in PBEsol, and the electronic permittivity in r²SCAN from our DFT code. It's multiplied by 1.01 in HSE06 and 0.92 in PBEsol, as fitted to their distant force constants.", "Its third- and fourth-order constants were fitted to the forces in small, randomly shaken supercells, in r²SCAN and in PBEsol. HSE06 has no fit of its own. It takes r²SCAN's, with the third order multiplied by 0.99, the ratio of the two methods' cubic forces in one shaken supercell.", "The conductivity is the lattice's alone, with three-phonon, four-phonon and natural isotope scattering, and is a mean over directions unless one is named. Relaxation times were summed over a mesh of 2,535 wavevectors, except in the three lowest branches, which our own script summed over 6,000 distinct ones that crowd towards Γ. There the three- and four-phonon rates are interpolated, with the three-phonon ones near Γ calculated on meshes two and four times as fine. For longer waves than were calculated, both are taken to fall as the square of the frequency. What the full solution of the Boltzmann equation adds to the relaxation times' result was taken from a mesh of 441 wavevectors, and the tunnelling between branches was added."], "known_error": "This method missed our pass mark against measurements at 300 K. For 11 impurities that give few free carriers, r²SCAN's added thermal resistivity is typically off by a factor of 1.6, either way, where the mark was 1.5. The worst three are off by 2.5 to 3, and the conductivity itself typically by 22%. Of 21 pairs of their samples that differ clearly, 15 are in the right order. A twelfth impurity gave no result. No oxide is in that check. It's much worse for dopants that give free carriers. For five in Si, 3C-SiC and GaN, the measured added resistivity is typically four times r²SCAN's, and can be far more, probably because the carriers' own scattering is left out. So these values aren't those of a crystal with that many free carriers. The change in the force constants is cut off beyond the nearest atoms, in every method alike. Against r²SCAN's own forces for a frozen sound wave, on ten dopants, that put the bonds' part of the scattering off by about 10% in the middle of the acoustic band, and by a typical factor of 1.5 (2.7 at worst) at the lowest frequencies tested, either way. Against published calculations of 12 defects, r²SCAN's added resistivity is within 40% for nine. For three shallow dopants it's about two to four times smaller than theirs, which we haven't explained."}, "results": {"r²SCAN": {"mean_conductivity_at_300_K_without_free_carriers_W_per_m_K": {"pure": 38.8, "1e17 per cm³": 38.8, "1e18 per cm³": 38.8, "1e19 per cm³": 38.3, "1e20 per cm³": 34.6, "1e21 per cm³": 23.6}, "defects_per_cm3_that_lower_it_by": {"a tenth": 8.8e+19, "half": "over 1e21"}, "with_1e20_defects_per_cm3": {"fall_at_300_K_percent": 11, "added_thermal_resistivity_at_300_K_m_K_per_kW": 3.2, "conductivity_at_300_K_with_part_of_the_scattering_W_per_m_K": {"the change of mass alone": 38.7, "the change of the bonds alone": 34.7}, "other_conductivities_W_per_m_K": {"across c, at 300 K": {"pure": 38.9, "with_defects": 34.6}, "along c, at 300 K": {"pure": 38.7, "with_defects": 34.4}, "at 200 K": {"pure": 76.0, "with_defects": 63.4}, "at 400 K": {"pure": 26.5, "with_defects": 24.4}, "at 600 K": {"pure": 16.7, "with_defects": 15.9}, "with boundaries that limit free paths to 20 nm, at 300 K": {"pure": 13.3, "with_defects": 11.7}, "with boundaries that limit free paths to 100 nm, at 300 K": {"pure": 22.5, "with_defects": 19.4}, "with boundaries that limit free paths to 1000 nm, at 300 K": {"pure": 32.2, "with_defects": 28.1}}, "below_which_half_of_the_heat_is_carried_by_relaxation_times_at_300_K": {"frequency_THz": {"pure": 5.1}, "free_path_nm": {"pure": 53}}, "mean_scattering_rates_of_phonons_at_300_K_per_ns": {"2 THz": {"by_the_defects": 0.19, "by_their_mass_alone": 0.0016, "by_their_bonds_alone": 0.18, "in_the_pure_crystal": 33}, "3 THz": {"by_their_mass_alone": 0.0088, "in_the_pure_crystal": 75}, "4 THz": {"by_the_defects": 4.3, "by_their_mass_alone": 0.032, "by_their_bonds_alone": 4.1, "in_the_pure_crystal": 130}, "6 THz": {"by_the_defects": 63, "by_their_mass_alone": 0.28, "by_their_bonds_alone": 57, "in_the_pure_crystal": 260}, "8 THz": {"by_the_defects": 100, "by_their_mass_alone": 1.7, "by_their_bonds_alone": 96, "in_the_pure_crystal": 360}, "12 THz": {"by_the_defects": 130, "by_their_mass_alone": 2.3, "by_their_bonds_alone": 130, "in_the_pure_crystal": 350}}}, "lowest_resonance": {"frequency_THz": 11}, "the_guest's_neighbours": [{"to": "3 O", "distance_Å": 1.68, "stretching_constant_eV_per_Å2": 8.2}, {"to": "3 O", "stretching_constant_eV_per_Å2": 0.3}], "Al's_neighbours_in_the_pure_crystal": [{"to": "3 O", "distance_Å": 1.85, "stretching_constant_eV_per_Å2": 6.7}, {"to": "3 O", "distance_Å": 1.97, "stretching_constant_eV_per_Å2": 1.5}], "principal_stiffnesses_against_moving_that_atom_alone_eV_per_Å2": {"P": [33.8, 36.8, 36.8], "Al in the pure crystal": [20.3, 23.0, 23.0]}}, "HSE06": {"mean_conductivity_at_300_K_without_free_carriers_W_per_m_K": {"pure": 36.7, "1e17 per cm³": 36.7, "1e18 per cm³": 36.6, "1e19 per cm³": 36.2, "1e20 per cm³": 32.7, "1e21 per cm³": 22.4}, "defects_per_cm3_that_lower_it_by": {"a tenth": 9e+19, "half": "over 1e21"}, "with_1e20_defects_per_cm3": {"fall_at_300_K_percent": 11, "added_thermal_resistivity_at_300_K_m_K_per_kW": 3.3, "conductivity_at_300_K_with_part_of_the_scattering_W_per_m_K": {"the change of mass alone": 36.6, "the change of the bonds alone": 32.8}, "other_conductivities_W_per_m_K": {"across c, at 300 K": {"pure": 36.7, "with_defects": 32.7}, "along c, at 300 K": {"pure": 36.6, "with_defects": 32.6}, "at 200 K": {"pure": 71.3, "with_defects": 59.6}, "at 400 K": {"pure": 25.2, "with_defects": 23.2}, "at 600 K": {"pure": 15.9, "with_defects": 15.2}, "with boundaries that limit free paths to 20 nm, at 300 K": {"pure": 12.9, "with_defects": 11.4}, "with boundaries that limit free paths to 100 nm, at 300 K": {"pure": 21.5, "with_defects": 18.6}, "with boundaries that limit free paths to 1000 nm, at 300 K": {"pure": 30.5, "with_defects": 26.7}}, "below_which_half_of_the_heat_is_carried_by_relaxation_times_at_300_K": {"frequency_THz": {"pure": 5.1}, "free_path_nm": {"pure": 51}}, "mean_scattering_rates_of_phonons_at_300_K_per_ns": {"2 THz": {"by_the_defects": 0.2, "by_their_mass_alone": 0.0016, "by_their_bonds_alone": 0.19, "in_the_pure_crystal": 35}, "3 THz": {"by_the_defects": 1.2, "by_their_mass_alone": 0.0091, "by_their_bonds_alone": 1.2, "in_the_pure_crystal": 80}, "4 THz": {"by_the_defects": 4.9, "by_their_mass_alone": 0.033, "by_their_bonds_alone": 4.7, "in_the_pure_crystal": 140}, "6 THz": {"by_the_defects": 73, "by_their_mass_alone": 0.3, "by_their_bonds_alone": 68, "in_the_pure_crystal": 280}, "8 THz": {"by_the_defects": 100, "by_their_mass_alone": 1.8, "by_their_bonds_alone": 99, "in_the_pure_crystal": 380}, "12 THz": {"by_the_defects": 130, "by_their_mass_alone": 2.4, "by_their_bonds_alone": 130, "in_the_pure_crystal": 380}}}, "lowest_resonance": {"frequency_THz": 11}, "the_guest's_neighbours": [{"to": "3 O", "distance_Å": 1.68, "stretching_constant_eV_per_Å2": 8.7}, {"to": "3 O"}], "Al's_neighbours_in_the_pure_crystal": [{"to": "3 O", "distance_Å": 1.85, "stretching_constant_eV_per_Å2": 6.4}, {"to": "3 O", "distance_Å": 1.97, "stretching_constant_eV_per_Å2": 1.4}], "principal_stiffnesses_against_moving_that_atom_alone_eV_per_Å2": {"P": [36.5, 39.2, 39.2], "Al in the pure crystal": [19.9, 22.7, 22.7]}}, "PBEsol": {"mean_conductivity_at_300_K_without_free_carriers_W_per_m_K": {"pure": 35.9, "1e17 per cm³": 35.9, "1e18 per cm³": 35.9, "1e19 per cm³": 35.4, "1e20 per cm³": 32.2, "1e21 per cm³": 22.4}, "defects_per_cm3_that_lower_it_by": {"a tenth": 9.6e+19, "half": "over 1e21"}, "with_1e20_defects_per_cm3": {"fall_at_300_K_percent": 10, "added_thermal_resistivity_at_300_K_m_K_per_kW": 3.2, "conductivity_at_300_K_with_part_of_the_scattering_W_per_m_K": {"the change of mass alone": 35.8, "the change of the bonds alone": 32.3}, "other_conductivities_W_per_m_K": {"across c, at 300 K": {"pure": 36.1, "with_defects": 32.4}, "along c, at 300 K": {"pure": 35.5, "with_defects": 31.8}, "at 200 K": {"pure": 69.5, "with_defects": 58.7}, "at 400 K": {"pure": 24.7, "with_defects": 22.8}, "at 600 K": {"pure": 15.6, "with_defects": 14.9}, "with boundaries that limit free paths to 20 nm, at 300 K": {"pure": 12.7, "with_defects": 11.3}, "with boundaries that limit free paths to 100 nm, at 300 K": {"pure": 21.2, "with_defects": 18.4}, "with boundaries that limit free paths to 1000 nm, at 300 K": {"pure": 29.9, "with_defects": 26.4}}, "below_which_half_of_the_heat_is_carried_by_relaxation_times_at_300_K": {"frequency_THz": {"pure": 5.0}, "free_path_nm": {"pure": 49}}, "mean_scattering_rates_of_phonons_at_300_K_per_ns": {"2 THz": {"by_the_defects": 0.18, "by_their_mass_alone": 0.0018, "by_their_bonds_alone": 0.18, "in_the_pure_crystal": 36}, "3 THz": {"by_their_mass_alone": 0.01, "by_their_bonds_alone": 1.0, "in_the_pure_crystal": 81}, "4 THz": {"by_the_defects": 4.3, "by_their_mass_alone": 0.037, "by_their_bonds_alone": 4.1, "in_the_pure_crystal": 140}, "6 THz": {"by_the_defects": 68, "by_their_mass_alone": 0.35, "by_their_bonds_alone": 63, "in_the_pure_crystal": 280}, "8 THz": {"by_the_defects": 97, "by_their_mass_alone": 2.0, "by_their_bonds_alone": 93, "in_the_pure_crystal": 360}, "12 THz": {"by_the_defects": 130, "by_their_mass_alone": 2.6, "by_their_bonds_alone": 130, "in_the_pure_crystal": 380}}}, "lowest_resonance": {"frequency_THz": 10}, "the_guest's_neighbours": [{"to": "3 O", "distance_Å": 1.7, "stretching_constant_eV_per_Å2": 7.8}, {"to": "3 O"}], "Al's_neighbours_in_the_pure_crystal": [{"to": "3 O", "distance_Å": 1.86, "stretching_constant_eV_per_Å2": 6.4}, {"to": "3 O", "distance_Å": 1.97, "stretching_constant_eV_per_Å2": 1.6}], "principal_stiffnesses_against_moving_that_atom_alone_eV_per_Å2": {"P": [33.0, 35.6, 35.7], "Al in the pure crystal": [19.0, 21.7, 21.7]}}}, "structure": {"host": {"cell_in_Å": {"r²SCAN": {"a": 4.754, "c": 12.98}, "HSE06": {"a": 4.751, "c": 12.973}, "PBEsol": {"a": 4.773, "c": 13.008}}, "sites_in_r²SCAN": [["Al", "12c", 0.0, 0.0, 0.1482], ["O", "18e", 0.3063, 0.0, 0.25]], "starting_structure": "a measured one from the Crystallography Open Database"}, "the_guest's_place_in_r²SCAN_as_fractions_of_the_cell": [0.0, 0.0, 0.155], "nearby_atoms_in_r²SCAN_in_Å_from_the_guest_with_x_along_a_and_y_in_the_plane_of_a_and_b": [["P", 0.0, 0.0, 0.0], ["O", 0.78, 1.25, -0.82], ["O", -1.47, 0.05, -0.82], ["O", 0.69, -1.3, -0.82], ["O", 1.37, 0.01, 1.17], ["O", -0.69, 1.18, 1.17], ["O", -0.68, -1.19, 1.17], ["Al", 0.0, 0.0, 2.66], ["Al", -2.41, 1.39, 0.39], ["Al", 0.0, -2.79, 0.39], ["Al", 2.41, 1.39, 0.39]]}, "notes": {"on all the methods": ["These values are for this defect alone, spread at random, with no clusters or precipitates. The higher concentrations may be far more than the crystal can dissolve.", "A charged defect comes with free carriers or with other defects that balance its charge, and their own scattering is left out, as is any heat that carriers conduct. For a shallow dopant, the free carriers can scatter more than the dopant does.", "The charge's pull on the ions is included only within the supercell. In 16 tests in r²SCAN, carrying it on to 11 Å by Coulomb's law typically raised the added resistivity by about 10% (from −4 to +21%), so it's probably a little low here, unless other charges screen that pull. The rates at the lowest frequencies typically rose by half, and at most nearly threefold, while some others fell. In 56 more tests it moved the lowest resonance by over 10% in about a tenth, and at most by a factor of two.", "Spin–orbit coupling is left out.", "In r²SCAN, the added resistivity at 1e20 per cm³ changes by 0.29% without the finest mesh of wavevectors, by relaxation times, and by 3.5% if the second neighbours' own force constants come from the strain alone.", "One of the pure crystal's shear moduli can be found from its long waves in two ways, which elasticity requires to agree. As speeds of sound, they differ by 7% in r²SCAN, probably from errors in the supercell's most distant force constants. ", "The pure crystal's own force constants and scattering rates were calculated once beforehand, in 304 core-hours, which the runs below leave out.", "VASP prints its BRMIX warning once in a charged cell's first, rough run, since that starts from neutral atoms' density. That one is harmless."]}, "run_times": ["r²SCAN relaxation in VASP, 2 runs (80 to 160 atoms): 406 to 820 s each on 16 vCPUs (AMD EPYC).", "r²SCAN force constants in VASP, 3 runs (80 to 160 atoms): 1,210 to 1,686 s each on 16 vCPUs (AMD EPYC, Intel Xeon).", "the change in the force constants, and the supercell's stability, 4 runs: 2 s each on 4 vCPUs (AMD EPYC).", "the T-matrix, and the Boltzmann equation in phono3py, 3 runs: 233 to 260 s each on 16 vCPUs (AMD EPYC, Intel Xeon).", "the scattering's phase shifts, for any resonances, 3 runs: 79 to 86 s each on 16 vCPUs (AMD EPYC).", "HSE06 relaxation in VASP (80 atoms): 865 s on 16 vCPUs (AMD EPYC).", "HSE06 force constants in VASP (80 atoms): 2,809 s on 16 vCPUs (AMD EPYC).", "PBEsol relaxation in VASP (80 atoms): 94 s on 16 vCPUs (AMD EPYC).", "PBEsol force constants in VASP (80 atoms): 443 s on 16 vCPUs (AMD EPYC)."]}